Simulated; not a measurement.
{"formula": "V2RhPd", "space_group": "P4/mmm", "property": "relaxed structure and formation energy", "method": {"name": "r²SCAN", "program": "dft", "known_error": "On magnetic metals in our tests, it missed measured formation enthalpies by 0.08 eV per atom and volumes by 2% on average. Its competing phases and elements may have used any of our builds. Put on one zero, their energies agreed within 0.13 meV per atom in nine of ten, but about one magnetic run in fifty ended in another state."}, "notes": ["A learned potential took the relaxation's first steps, and DFT finished it. No distortion of lower symmetry was looked for, except any that an order of spins or orbitals brings, so the crystal may be unstable against one.", "The hull is built from a list of measured and predicted phases of these elements, in the same method. Most of those were relaxed by a learned potential and then loosely by DFT, which in a few left the potential's cell as it was.", "In our tests the cohesive energies of 22 transition metals missed by 0.4 eV per atom on average, and a compound carries its elements' errors in proportion.", "The states at the Fermi level are averaged over about 0.1 eV.", "The formation energy is relative to bcc V, fcc Rh and fcc Pd (ferromagnetic in r²SCAN, unlike the real metal; the moments lower that metal by about 10 meV per Pd atom).", "Our list of phases has no other structure of this formula, so none was compared.", "r²SCAN can give a metal moments that are too large, or that the real one lacks, and can choose the wrong order."], "values": {"formation_energy_eV_per_atom": -0.305, "energy_above_hull_meV_per_atom": 70, "cohesive_energy_eV_per_atom": 5.03, "band_gap_eV": 0.0, "states_at_fermi_level_per_eV_per_atom": 0.81, "unenhanced_sommerfeld_coefficient_mJ_per_K2_per_mol_of_atoms": 1.9, "density_g_per_cm3": 9.38, "volume_Å3_per_atom": 13.77, "magnetic_order": "antiferromagnetic", "kind_of_order_is_decided_in_this_method": true, "net_moment_μB_per_formula_unit": 0.0, "dimensions_of_bonding": 3, "is_polar": false, "nearest_neighbours_Å": {"V–Pd": 2.68, "V–Rh": 2.68}, "neighbours": {"V": "4 Rh at 2.68 Å, 4 Pd at 2.68 Å and 4 V at 2.71 Å [cuboctahedron]", "Rh": "8 V at 2.68 Å and 4 Pd at 2.71 Å [cuboctahedron]", "Pd": "8 V at 2.68 Å and 4 Rh at 2.71 Å [cuboctahedron]"}, "shortest_distances_of_other_pairs_Å": {"Rh–Rh": 3.76, "Pd–Pd": 3.76}, "lowest_mixture_of_other_formulas": [{"formula": "VPd2", "space_group": "Immm", "share_of_atoms": 0.375, "formation_energy_eV_per_atom": -0.314, "structure_is_from": "the Materials Project"}, {"formula": "VRh", "space_group": "Cmmm", "share_of_atoms": 0.375, "formation_energy_eV_per_atom": -0.442, "structure_is_from": "the Materials Project"}, {"formula": "V3Rh", "space_group": "Pm-3n", "share_of_atoms": 0.25, "formation_energy_eV_per_atom": -0.365, "structure_is_from": "the Materials Project"}], "energy_above_that_mixture_meV_per_atom": 70}, "structure": {"cell": {"a": 3.827, "c": 3.761}, "sites": [["V", "2e", 0, 0.5, 0.5], ["Rh", "1a", 0, 0, 0], ["Pd", "1c", 0.5, 0.5, 0]], "relaxed_in": "r²SCAN", "before_relaxation": {"source": "a calculated one from the Alexandria database", "space_group": "P4/mmm", "cell": {"a": 3.822, "c": 3.815}, "sites": [["V", "2e", 0, 0.5, 0.5], ["Rh", "1a", 0, 0, 0], ["Pd", "1c", 0.5, 0.5, 0]]}}, "run_times": {"relaxation_and_ground_state": ["The learned potential PET-OMat, first guess at the structure, which DFT may not use (4 atoms): 12 s on 4 vCPUs (AMD EPYC).", "r²SCAN single point, 12 runs: from 3 s (4 atoms, 150 k-points, spin-polarised) to 23 s (16 atoms, 196 k-points, spin-polarised, light settings) on 4 vCPUs, summing to 2.0 min.", "r²SCAN single point (8 atoms, 2,025 k-points, spin-polarised): 19 s on 16 vCPUs (AMD EPYC).", "r²SCAN relaxation, 2 runs (4 atoms, 686 k-points): 7 s (6 steps) and 11 s (5 steps) on 4 vCPUs (AMD EPYC).", "r²SCAN relaxation, 6 runs: from 6 s (4 atoms, 3,920 k-points, 4 steps) to 35 s (8 atoms, 2,025 k-points, spin-polarised, 4 steps) on 16 vCPUs (AMD EPYC), summing to 1.8 min.", "r²SCAN single point with band energies (4 atoms, 4,050 k-points, bands at 559 k-points, spin-polarised): 22 s on 16 vCPUs (AMD EPYC).", "Together these used 50 vCPU-minutes."]}}